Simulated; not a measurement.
{"formula": "TlGaGeTe3", "space_group": "Cmcm", "property": "electric field gradients and quadrupole couplings", "method": {"name": "r²SCAN+rVV10", "program": "dft", "known_error": "In our tests on 74 crystals, 83 quadrupole couplings of various elements lay typically 10% from the measured ones, and within 25% four times in five, though small ones can be far off."}, "notes": ["The gradients are for atoms at rest. Vzz is the tensor's principal value of largest size. A coupling is the size of eQVzz/h, for the isotope's tabulated quadrupole moment Q (Stone, IAEA, INDC(NDS)-0833, 2021). A site's number counts its element's sites in the structure's order.", "Spin–orbit coupling is left out, which can move the gradients at and beside Tl and Te. In our tests it moved some heavy elements' by next to nothing, and Bi's in Bi₂Se₃ by over half.", "We haven't compared a gradient at Tl with measurement, so the known error doesn't cover it."], "caution": "Some of these results are doubtful; see the notes after them.", "values": {"sites": {"Tl": {"Vzz_1e21_V_per_m2": 3.66, "asymmetry": 0.1}, "Ga": {"Vzz_1e21_V_per_m2": -4.15, "asymmetry": 0.52, "Vzz_axis": "along c", "isotope": "69Ga", "quadrupole_coupling_size_MHz": 17.2, "highest_NQR_line_MHz": 8.95}, "Ge": {"Vzz_1e21_V_per_m2": 2.21, "asymmetry": 0.15, "isotope": "73Ge", "quadrupole_coupling_size_MHz": 10.5, "highest_NQR_line_MHz": 1.75}, "Te1": {"Vzz_1e21_V_per_m2": 12.4, "asymmetry": 0.27}, "Te2": {"Vzz_1e21_V_per_m2": 18.6, "asymmetry": 0.12}}}, "structure": {"cell": {"a": 4.296, "b": 15.025, "c": 11.163}, "sites": [["Tl", "4c", 0, 0.2434, 0.25], ["Ga", "4c", 0, 0.5413, 0.25], ["Ge", "4a", 0, 0, 0], ["Te", "4c", 0, 0.9323, 0.25], ["Te", "8f", 0, 0.3664, 0.5539]], "relaxed_in": "r²SCAN+rVV10", "starting_structure": "a calculated one from the Open Quantum Materials Database"}, "ground_state": {"method": "r²SCAN+rVV10", "program": "dft", "energy_above_hull_meV_per_atom": 40, "magnetic_order": "none"}, "notes_on_the_results": {"notes": ["By Löwdin's projections, Ga's p orbital along the axis of Vzz holds 0.65 electrons, and the two across it 0.62 each on average. These counts move charge from anions to cations, so they compare only between sites with like neighbours, and to about 0.03 electron. In our tests an imbalance of under 0.2 electron followed the gradient poorly.", "At Tl, Ge, Te1 and Te2, a coarser mesh of k-points may change the gradient by up to a quarter, or by 0.04 × 10²¹ V/m² where it is small.", "The remaining notes are on the crystal's structure and ground state.", "The ground state's bands, in r²SCAN+rVV10, touch or overlap only slightly, and that functional can close a real gap."]}, "run_times": {"this_property": ["r²SCAN+rVV10 single point with electric field gradients, 2 runs (12 atoms): 19 s (288 k-points) and 31 s (600 k-points) on 16 vCPUs (Intel Xeon).", "r²SCAN+rVV10 single point (12 atoms, 288 k-points): 34 s on 16 vCPUs (Intel Xeon).", "Together these used 22 vCPU-minutes."]}}